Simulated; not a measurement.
{"formula": "Sr2CeIrO6", "space_group": "P2_1/c", "property": "Mössbauer parameters", "of": {"nucleus": "193Ir"}, "method": {"name": "r²SCAN", "program": "dft", "known_error": "These runs use the DFT code's usual PAW data, as the ground state did."}, "notes": ["The hyperfine field rests on the calculated magnetic order, leaves out its orbital and dipolar parts, which can be as large, and isn't given as a value. It has hardly been tested at this nucleus, and may be several times off.", "Spin–orbit coupling is left out, which can move the gradients at and beside Ce and Ir. In our tests it moved some heavy elements' by next to nothing, and Bi's in Bi₂Se₃ by over half.", "The gradients are those of the magnetic state, whose order, uneven filling of the orbitals or slight distortion can give a site a gradient or an asymmetry that the structure's symmetry forbids.", "The gradient at Ir depends on how its open d shell is filled, which spin–orbit coupling, left out here, can change. In our tests on four salts of Fe with nearly degenerate d orbitals, the splittings were mostly 1.6 to 3 times too large.", "The remaining notes are on the crystal's structure and ground state.", "r²SCAN leaves the 4f electron of trivalent Ce at the Fermi level, which can make an insulator a metal. A partly filled 4f shell has several states in r²SCAN, and a calculation can end in one that is up to 0.1 eV per atom above the lowest.", "Without a U, r²SCAN can turn an insulating oxide or halide with moments into a metal.", "The magnetic orders were compared without spin–orbit coupling, which is strong on Ir, and can change which is lowest.", "r²SCAN can give a metal moments that are too large, or that the real one lacks, and can choose the wrong order."], "caution": "The crystal's structure or ground state is in some doubt; see the notes after the results.", "structure": {"cell": {"a": 5.841, "b": 5.877, "c": 10.042, "beta": 124.99}, "sites": [["Sr", "4e", 0.2628, 0.0368, 0.7516], ["Ce", "2a", 0, 0, 0], ["Ir", "2d", 0.5, 0, 0.5], ["O", "4e", 0.1887, 0.0178, 0.266], ["O", "4e", 0.2668, 0.7066, 0.0411], ["O", "4e", 0.3438, 0.2293, 0.0418]], "relaxed_in": "r²SCAN", "starting_structure": "a measured one from the Crystallography Open Database"}, "values": {"sites": {"Ir": {"isomer_shift_mm_per_s": -0.93, "quadrupole_splitting_mm_per_s": -3.84, "Vzz_1e21_V_per_m2": -24.9, "asymmetry": 0.09, "Vzz_axis": "towards a neighbouring O", "contact_hyperfine_field_T": null}}}, "ground_state": {"method": "r²SCAN", "program": "dft", "energy_above_hull_meV_per_atom": 15, "magnetic_order": "ferromagnetic", "kind_of_order_is_decided_in_this_method": false}, "notes_on_the_results": {"notes": ["The parameters are for atoms at rest. Velocities are for the γ ray of 73 keV. The splitting has the sign of eQVzz, for the ground level's tabulated quadrupole moment Q of +751 mb (Stone, IAEA, INDC(NDS)-0833, 2021).", "At Ir the calculation gives a contact hyperfine field of −33.4 T, counted as positive along the crystal's net spin moment.", "By Löwdin's projections in the DFT code, Ir's d orbitals hold 6.97 electrons, and dxy + dx²−y² − (dxz + dyz)/2 − dz² is −0.44, with z along the axis of Vzz. These counts move charge from anions to cations, so they compare only between sites with like neighbours, and to about 0.03 electron. A positive imbalance makes Vzz more positive, but uneven p orbitals, which aren't counted, often outweigh it.", "The isomer shift is against Ir metal, from the density at the nucleus by a straight line that is fitted to the measured shifts of 7 sites. So few sites make the known error itself unsure, and five of them are complex ions, which we calculated in salts of our own choice.", "The remaining notes are on the crystal's structure and ground state.", "The magnetic order is undecided, since the lowest states are too close to rank with confidence.", "We don't give the band gap with spin–orbit coupling, which is in doubt."]}, "run_times": {"this_property": ["r²SCAN single point with electric field gradients (20 atoms, 672 k-points, spin-polarised): 3.0 min on 16 vCPUs (Intel Xeon).", "r²SCAN single point with electric field gradients on a coarser k-mesh as a check (20 atoms, 300 k-points, spin-polarised): 93 s on 16 vCPUs (Intel Xeon).", "r²SCAN single point (20 atoms, 336 k-points, spin-polarised): 92 s on 16 vCPUs (AMD EPYC).", "Together these used 98 vCPU-minutes."]}}